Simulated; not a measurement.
{"material": "amorphous Si₂N₂O", "defect": "Au in place of Si", "method": "These results are calculated by density functional theory, in the hybrid HSE06 unless a key names another functional. The film is modelled by 6 periodic cells, with no surface, which were chosen from 32 for a low energy, a wide gap and few dangling bonds. First the learned potential PET-MAD-S 1.6 quenched 1 from the melt at about 60 K/ps, with springs to keep hot anions from pairing; learned NEP potentials quenched 5 from the melt at about 4 K/ps and a chosen density, with springs against gas molecules, and the learned PET-MAD-S 1.6 annealed those. r²SCAN then aged each by keeping whichever of over 100 local disturbances lowered it, and r²SCAN+rVV10 relaxed it to zero stress. Plain r²SCAN then relaxed its atoms once more. Each site is a random Si atom of a cell. The film only relaxes about the defect, and isn't melted or annealed with it, so an impurity that was there during growth may be bonded otherwise. Our plane-wave PAW DFT code relaxed each charge at fixed volume and spin, first in r²SCAN (500 eV) from distorted starts and from the neighbouring charges' structures, and then in HSE06 (450 eV) from the best of those, at the k-point (¼, ¼, ¼), with Γ too for the band edges. Spin–orbit coupling and zero-point motion are left out. Charged cells have Kumagai and Oba's correction, and vertical levels that of Gake et al., both in our own code, with the film's dielectric constants from perturbation theory in r²SCAN, at Γ in one to three of its cells.", "known_error": "In our tests, mostly on vacancies, H and main-group guests in oxides and nitrides, a site's thermodynamic level in HSE06 moved by 0.05 eV in VASP at the same structures (root mean square), by 0.2 in a cell four times as large, and by 0.2 with 60% more starts, which moved a mean of six sites by 0.1. Most hardly moved, and a few by 1 eV or more. Those starts moved HSE06's vertical levels by 0.4 eV, and formation energies in both HSE06 and r²SCAN by 0.2, apart from two sites in Si₃N₄. Where we compared them, HSE06's gaps of such cells lay from about 1.5 eV under measured ones (SiO₂ and AlN) to about 1 over (Nb₂O₅), so whether a level near an edge is in a real film's gap isn't settled.", "check_against_measurements": "We found no measured level of an identified defect in an amorphous nitride. In HSE06, eleven vertical levels in amorphous oxides were 0.9 eV from measured absorption, photoemission and detrapping energies (root mean square), which misses our bar of 0.6, though an absorption also has the attraction that these leave out. The error in a change was 1.2 eV, against 2.1 for predicting none. HSE06's thermodynamic levels in two silicate glasses failed against redox potentials in melts: under 80% of pairs were in order, and changes were worse than predicting none. A melt compensates each charge and these cells don't, and the errors follow the defect's charge, by about 1 eV for each unit.", "definitions": "A level is the Fermi level at which two relaxed charges are equal in energy, whatever barrier lies between them. A vertical level keeps the atoms of its first charge, and has no attraction between electron and hole. Each method's edges are its own highest filled and lowest empty levels of the same cell with nothing added. They can be tail states, and they and the film's own traps can lie on the miscoordinated atoms that a fast quench leaves. U is the level at which a charge gains an electron less that at which it loses one. It is given only at sites where every carrier is on or beside the defect, and the spin on the Au changes in both steps with no bond between anions made or broken, so its mean needn't be the difference of the mean levels. A carrier counts as spread if under about half of it lies in a sphere of 15 atoms' volume. So small a cell can't hold a shallow, hydrogen-like state. A state with no unpaired electron is spin-restricted. Each method has its own state of each charge, which is the lowest that it found, except that one with a spread carrier has to be 0.7 eV lower to count, and one with a carrier trapped elsewhere 0.5 eV. Charges that weren't tried can be lower, as the film itself can trap further carriers. A bond is any contact within 0.45 Å of the covalent radii's sum that no third atom bridges at over 80°. Formation energies have the Fermi level at the method's own valence edge, and exchange atoms with fcc Au and Si. They leave out what the glass itself gained, where undoing the defect shows a gain. If the Au held all the change, its formal valence would be the charge plus 4. An atom's spin or share is that in its Voronoi cell.", "charges_tried": ["0", "−1", "−2"], "charges_left_out_as_too_large_for_the_cell": ["−3"], "site": "3 of 6", "place_angstrom": [7.17, 0.12, 0.64], "bonds_of_the_Si_that_was_there_in_r2scan": "O at 1.59, O at 1.60, O at 1.64, N at 1.73 Å", "the_host_cells_atoms_by_number_of_bonds_in_r2scan": {"N": {"2": 1, "3": 42, "4": 1}, "O": {"2": 22}, "Si": {"4": 44}}, "structure_before_relaxing_made_from_the_r2scan_host": {"lattice_angstrom": [[10.882, 0.043, 0.028], [0.043, 10.531, -0.112], [0.028, -0.112, 10.928]], "positions_angstrom": {"N1": [3.54, 1.75, 7.59], "N2": [4.37, 1.35, 4.31], "N3": [6.91, 5.54, 5.62], "N4": [8.77, 7.48, 9.7], "N5": [7.25, 0.51, 3.97], "N6": [9.35, 7.92, 1.51], "N7": [2.83, 6.59, 3.69], "N8": [6.58, 8.0, 3.61], "N9": [4.87, 3.47, 5.88], "N10": [1.33, 0.74, 10.61], "N11": [2.66, 8.43, 6.0], "N12": [3.5, 10.51, 1.54], "N13": [9.22, 5.3, 0.28], "N14": [0.47, 10.29, 5.78], "N15": [8.69, 10.05, 10.65], "N16": [6.85, 6.48, 1.31], "N17": [10.92, 7.11, 3.71], "N18": [3.89, 5.09, 1.37], "N19": [2.04, 6.16, 10.32], "N20": [1.95, 9.88, 8.11], "N21": [6.34, 1.31, 6.62], "N22": [5.47, 5.63, 9.98], "N23": [1.88, 7.98, 1.6], "N24": [10.77, 5.55, 8.6], "N25": [2.93, 4.0, 3.85], "N26": [4.69, 7.68, 1.34], "N27": [8.09, 1.67, 8.77], "N28": [4.8, 7.43, 5.56], "N29": [6.72, 2.89, 4.08], "N30": [7.58, 9.65, 8.17], "N31": [2.05, 2.85, 5.73], "N32": [10.25, -0.04, 8.55], "N33": [5.35, 5.42, 3.75], "N34": [8.02, 5.11, 8.52], "N35": [9.54, 5.86, 6.01], "N36": [0.86, 2.49, 1.92], "N37": [0.3, 8.65, 10.29], "N38": [3.69, 9.12, 3.49], "N39": [1.55, 3.73, 10.6], "N40": [7.3, 3.44, 10.73], "N41": [10.88, 4.27, 4.09], "N42": [4.73, 9.72, 7.41], "N43": [5.84, 3.13, 8.7], "N44": [8.96, 3.05, 2.29], "O45": [6.29, 0.71, 10.39], "O46": [0.34, 7.77, 7.07], "O47": [1.95, 0.72, 3.89], "O48": [6.03, 8.27, 9.91], "O49": [2.86, 8.91, 10.51], "O50": [10.34, 1.63, 4.09], "O51": [3.95, 7.26, 8.25], "O52": [1.28, 5.48, 6.0], "O53": [9.19, 1.22, 6.46], "O54": [0.64, 2.01, 7.7], "O55": [7.22, 1.41, 1.57], "O56": [8.78, 5.78, 3.1], "O57": [8.95, 8.87, 4.18], "O58": [8.04, 3.49, 6.53], "O59": [10.03, 2.57, 10.71], "O60": [1.28, 5.42, 1.89], "O61": [6.84, 9.31, 5.75], "O62": [6.55, 7.17, 7.9], "O63": [6.74, 9.43, 1.44], "O64": [3.84, 0.51, 9.84], "O65": [0.08, 9.72, 2.98], "O66": [2.2, 4.15, 8.12], "Si67": [9.97, 5.73, 4.25], "Si68": [1.35, 4.88, 9.32], "Si69": [1.69, 7.78, 10.83], "Si70": [1.44, 6.79, 2.74], "Si71": [4.1, 8.18, 6.9], "Si72": [7.39, 8.16, 8.93], "Si73": [6.05, 1.45, 4.75], "Si74": [6.26, 7.97, 1.94], "Si75": [8.14, 5.13, 6.73], "Si76": [8.88, 3.58, 0.58], "Si77": [2.27, 5.05, 0.65], "Si78": [10.57, 2.9, 3.01], "Si79": [2.83, 0.15, 0.1], "Si80": [5.19, 6.1, 0.76], "Si81": [2.08, 2.7, 7.38], "Si82": [3.43, 8.73, 1.81], "Si83": [6.05, 4.27, 4.82], "Si84": [6.04, 6.73, 4.68], "Si85": [7.97, 2.02, 7.12], "Si86": [0.76, 10.09, 9.39], "Si87": [3.78, 5.25, 3.12], "Si88": [1.28, 9.05, 6.69], "Si89": [0.08, 6.16, 6.92], "Si90": [3.43, 7.88, 4.6], "Si91": [3.47, 0.17, 8.29], "Si92": [5.33, 7.04, 9.05], "Si93": [7.73, 2.02, 2.98], "Si94": [10.62, 0.82, 7.11], "Si95": [6.78, 2.12, 9.77], "Si96": [1.5, 4.24, 4.89], "Si97": [6.36, 10.09, 7.05], "Si98": [6.67, 4.49, 9.46], "Si99": [3.39, 0.25, 3.37], "Si100": [0.43, 0.3, 4.22], "Si101": [3.54, 2.79, 4.89], "Si102": [10.03, 8.44, 3.06], "Si103": [8.55, 6.32, 1.54], "Si104": [0.7, 2.42, 0.31], "Si105": [5.05, 2.54, 7.3], "Si106": [9.27, 5.8, 9.52], "Si107": [8.68, 0.1, 9.11], "Si108": [9.56, 8.53, 10.86], "Si109": [7.42, 9.37, 4.25], "Au110": [7.17, 0.12, 0.64]}}, "gap_in_hse06_ev": 4.23, "gap_in_r2scan_ev": 3.28, "levels": [{"charges": "0/−1", "above_valence_edge_in_hse06_ev": 0.68, "below_conduction_edge_in_hse06_ev": 3.55, "above_valence_edge_in_r2scan_ev": 0.11, "notes_on_hse06": ["Here a carrier lies mainly on the film's atoms beyond the defect's first neighbours at charge 0, in a trap that the film has anyway or that the defect made."]}, {"charges": "−1/−2", "above_valence_edge_in_hse06_ev": 1.79, "below_conduction_edge_in_hse06_ev": 2.44, "above_valence_edge_in_r2scan_ev": 1.2}], "vertical_levels": [{"from_charge": "−1", "to_charge": "−2", "above_valence_edge_in_hse06_ev": 3.06, "below_conduction_edge_in_hse06_ev": 1.17}, {"from_charge": "−2", "to_charge": "−1", "above_valence_edge_in_hse06_ev": 0.53, "below_conduction_edge_in_hse06_ev": 3.7}], "states_in_hse06": [{"charge": "0", "unpaired_electrons": 1, "carriers": "some trapped elsewhere in the film", "lowest_of_the_charges_tried_at_fermi_levels": "below 0.68 eV", "formation_energy_in_r2scan_ev": 9.09, "bonds_of_the_added_Au": "O at 1.92, O at 1.98, O at 2.01, N at 2.04 Å", "atoms_with_most_spin": [{"atom": "N36", "spin": 0.84, "from_the_added_atom_angstrom": 5.4, "bonds": "Si at 1.71, Si at 1.72 Å"}], "unpaired_electrons_tried_in_either_method": [1, 3], "starts": {"HSE06": 3, "r²SCAN": 16}, "largest_force_ev_per_angstrom": 0.026, "relaxed_positions_of_atoms_that_moved_over_0.15_angstrom": {"N8": [6.61, 7.86, 3.74], "N15": [8.53, 9.79, 10.43], "N30": [7.59, 9.67, 8.01], "N44": [8.79, 2.89, 2.16], "O45": [6.19, 0.9, 10.18], "O55": [6.21, 1.73, 1.77], "O61": [6.7, 9.5, 5.53], "O63": [7.2, 9.34, 2.07], "Si72": [7.46, 8.28, 9.01], "Si74": [6.36, 7.9, 2.09], "Si78": [10.35, 2.84, 3.04], "Si93": [7.37, 2.09, 2.85], "Si95": [6.84, 2.23, 9.64], "Si109": [7.37, 9.43, 3.99], "Au110": [7.0, 0.18, 0.77]}}, {"charge": "−1", "unpaired_electrons": 0, "carriers": "on or beside the defect", "lowest_of_the_charges_tried_at_fermi_levels": "above 0.68 eV and below 1.79 eV", "formation_energy_in_r2scan_ev": 9.2, "correction_included_in_hse06_ev": 0.08, "bonds_of_the_added_Au": "O at 1.92, O at 1.98, O at 2.00, N at 2.04 Å", "other_minima": [{"uncorrected_energy_over_this_in_hse06_ev": 0.55, "unpaired_electrons": 2, "carriers": "some trapped elsewhere in the film"}], "unpaired_electrons_tried_in_either_method": [0, 2], "starts": {"HSE06": 2, "r²SCAN": 16}, "largest_force_ev_per_angstrom": 0.007, "relaxed_positions_of_atoms_that_moved_over_0.15_angstrom": {"N8": [6.61, 7.86, 3.74], "N15": [8.48, 9.73, 10.39], "N30": [7.59, 9.68, 8.0], "N44": [8.8, 2.89, 2.17], "O45": [6.19, 0.92, 10.19], "O55": [6.22, 1.72, 1.78], "O61": [6.7, 9.5, 5.52], "O62": [6.62, 7.28, 7.99], "O63": [7.2, 9.33, 2.07], "Si72": [7.48, 8.32, 9.05], "Si74": [6.36, 7.89, 2.09], "Si78": [10.43, 2.8, 2.99], "Si93": [7.39, 2.1, 2.86], "Si95": [6.85, 2.24, 9.65], "Si109": [7.37, 9.43, 3.99], "Au110": [7.0, 0.18, 0.77]}}, {"charge": "−2", "unpaired_electrons": 1, "carriers": "on or beside the defect", "lowest_of_the_charges_tried_at_fermi_levels": "above 1.79 eV", "formation_energy_in_r2scan_ev": 10.41, "correction_included_in_hse06_ev": 0.73, "bonds_of_the_added_Au": "O at 2.03, N at 2.05, O at 2.13, O at 2.23 Å", "atoms_with_most_spin": [{"atom": "Au110", "spin": 0.49}, {"atom": "O45", "spin": 0.25, "from_the_added_atom_angstrom": 2.1, "bonds": "Si at 1.56, Au at 2.13 Å"}], "unpaired_electrons_tried_in_either_method": [1], "starts": {"HSE06": 1, "r²SCAN": 14}, "largest_force_ev_per_angstrom": 0.026, "relaxed_positions_of_atoms_that_moved_over_0.15_angstrom": {"N3": [6.82, 5.49, 5.76], "N5": [7.28, 0.67, 3.89], "N8": [6.62, 7.8, 3.78], "N15": [8.53, 9.74, 10.35], "N29": [6.68, 2.97, 4.21], "N30": [7.6, 9.67, 7.96], "N43": [5.89, 3.26, 8.59], "N44": [8.83, 2.96, 2.2], "O45": [6.03, 0.87, 10.03], "O48": [6.08, 8.37, 10.01], "O55": [6.29, 1.93, 1.74], "O57": [8.88, 8.95, 4.07], "O58": [8.2, 3.5, 6.5], "O61": [6.6, 9.58, 5.45], "O62": [6.62, 7.3, 8.01], "O63": [7.02, 9.33, 2.13], "Si72": [7.48, 8.36, 9.08], "Si74": [6.32, 7.86, 2.14], "Si84": [5.99, 6.68, 4.83], "Si92": [5.42, 7.16, 9.11], "Si93": [7.41, 2.16, 2.86], "Si109": [7.31, 9.44, 3.9], "Au110": [7.24, 0.43, 0.74]}}]}